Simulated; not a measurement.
{"step": "MoO2Cl2* + Si* → MoO2Cl* + SiCl*", "face": "Mo₃Si(110)", "about": "Part of a network of reactions for the thermal atomic layer deposition of Mo3Si on itself. The slab was cut from the crystal at rev-vdW-DF2's lattice (a = 4.891 Å), and is 6.7 Å thick, with its lowest 44% of atoms held and Si outermost. In rev-vdW-DF2 it had the lowest surface energy of 15 endings of 5 low-index faces that aren't polar, each in its smallest cell, at chemical potentials midway between those of the film's equilibria with its two neighbouring solids. In rev-vdW-DF2's tests of this slab with Cl, CO and an adatom, a finer k-mesh than the energies' moved an energy of adsorption by up to 0.008 eV (0.5%), a wider cell (where the site was the same) by 0.005 eV (0.3%), and more held layers by 0.05 eV (3.1%), where the percentages are of those energies' mean size.", "method": "Plane-wave PAW DFT in our DFT code. rev-vdW-DF2 made the structures and vibrations, from starts that learned potentials proposed, and r²SCAN+rVV10, optB88-vdW and RPBE are single points on those structures. optB88-vdW is close kin to rev-vdW-DF2, so their agreement shows little, and RPBE has no dispersion, so it binds large fragments too weakly. A star marks what is adsorbed. Each fragment is alone in its cell on a clean face, where a film that grows is crowded and rough. Energies are electronic, with no zero-point energy unless they say so. The slab is Mo48Si24, with its lowest 32 atoms held, in a cell of 1.35 nm² by 22.5 Å, with a dipole correction. Its k-mesh is 2×2 shifted for structures and 3×3 shifted for energies, which are extrapolated from a Gaussian smearing of 0.2 eV. Each energy had a search for lower electronic states. rev-vdW-DF2's also tested for a magnet, and the other methods have spin only where it found one. Wavenumbers are with the slab held still, so by the reduced mass the stretch of a bond to one of its atoms is too low, by up to about half where that atom is much the lighter. Reactants and products are each at their lowest found, and apart, from runs that aren't among those timed here. For a metal complex that any cycle doses, a whole silane, H2, O2, O3 and N2O, that is only among the forms in which it lands from the gas. Atoms count as bonded within 1.22 times the sum of their covalent radii plus 0.1 Å, and hollows of different stacking aren't told apart.", "search": "The learned potential PET-MAD began 18 scans and 40 guesses with the bonds half made, and refined the lowest, which it also tried at 24 other places. Another learned potential climbed from 32 copies of the lowest tops. DFT tried 4 of the lowest paths, and a lower one may exist. Moves between sites and conformers are taken to be faster than the step. One calculator jumped between all these structures, which is the likely cause of any warning on its trajectory's energy.", "known_errors": ["Against 15 barriers of small molecules on Ru, Rh, Ir and NiAl, derived from measurements (three are those of functionals that match molecular beams, one of them RPBE), the mean absolute error was 0.41 eV (46% of the mean size) in rev-vdW-DF2, 0.50 (55%) in r²SCAN+rVV10, 0.35 (39%) in optB88-vdW and 0.16 (18%) in RPBE. On average rev-vdW-DF2 put the 7 from the gas 0.56 eV (77%) too low, the 5 splittings on the surface 0.29 eV (31%) too low and the 3 recombinations 0.28 eV (22%) too high. In rev-vdW-DF2, 29 differences between them of over 0.2 eV (0.87 on average) were 58% off, and 86% had the right sign. So rev-vdW-DF2 missed our pass mark (0.2 eV and 25%, with differences under 50% off and 85% right in sign). RPBE met it. Trends between faces are barely tested. No measured case had a halogen, a precursor or a large ligand, or was on Mo or a silicide.", "In all 26 whole reactions that were checked against tabulated enthalpies (of metal halides, carbonyls and RuO₄), all four methods put the way from the gaseous precursor to the film too far uphill, by a mean 1.6 to 1.9 eV a molecule (47% to 57% of the mean size). Their spread doesn't show this error, and how it's shared among the steps is unknown.", "A random 162 steps were searched again on PET-MAD alone, about three times as hard and from another seed. In rev-vdW-DF2 its top was over 0.1 eV lower (about 14% of a typical barrier) in 24, and that much higher in 11. Only 10 of the lower ones were converged saddles that lead to the products, and those were at most 0.5 eV lower.", "As a test of the program alone, VASP made r²SCAN+rVV10 single points on the same structures for 1099 steps of smaller fragments without spin. Its barriers differed from our DFT code's by a mean 0.004 eV (0.6% of their mean size), and by at most 0.03."], "outcome": "The top is a saddle that was converged on DFT's forces, with a negative curvature along its mode. DFT relaxations from its two sides gave the structures before and after it. Those could stop at 0.05 eV/Å, so either may be a shelf and no true minimum.", "top_above_the_reactants_eV": {"rev-vdW-DF2": 0.83, "r²SCAN+rVV10": 0.79, "optB88-vdW": 0.82, "RPBE": 0.68, "range": "0.15 eV, 19% of their mean size (0.04 eV without RPBE)"}, "reaction_energy_eV": {"rev-vdW-DF2": 0.01, "r²SCAN+rVV10": -0.08, "optB88-vdW": -0.04, "RPBE": -0.71, "range": "0.72 eV, 343% of their mean size (0.09 eV without RPBE)", "signs": "too near zero to tell"}, "rates": {"about": "By transition-state theory, at kT/h over the highest in free energy of the top and the two sides, with no tunnelling, diffusion or count of equivalent paths. Where two fragments meet, a constant is per site, and is to be multiplied by both coverages. The adsorbate's atoms vibrate harmonically on a rigid slab, with imaginary modes and those under 50 cm⁻¹ raised to that, which understates the entropy of what is loosely bound.", "°C": [200, 300, 400], "forward": {"rev-vdW-DF2_zero_point_change_to_the_top_eV": 0.0, "rev-vdW-DF2_prefactor_over_the_top_at_300_°C_per_s": "3.0e+12", "log10_rate_constant_per_s": {"rev-vdW-DF2": [3.7, 5.2, 6.3], "r²SCAN+rVV10": [4.1, 5.6, 6.6], "optB88-vdW": [3.7, 5.3, 6.4], "RPBE": [5.3, 6.6, 7.5], "range": [1.6, 1.4, 1.2], "range_without_RPBE": [0.4, 0.4, 0.3]}}, "backward": {"rev-vdW-DF2_zero_point_change_to_the_top_eV": -0.01, "rev-vdW-DF2_prefactor_over_the_top_at_300_°C_per_s": "6.2e+11", "log10_rate_constant_per_s": {"rev-vdW-DF2": [3.1, 4.7, 5.7], "r²SCAN+rVV10": [2.6, 4.2, 5.4], "optB88-vdW": [2.6, 4.2, 5.4], "RPBE": [-2.9, -0.3, 1.5], "range": [6.0, 5.0, 4.2], "range_without_RPBE": [0.5, 0.5, 0.3]}}}, "in_rev-vdW-DF2": {"apart": {"MoO2Cl2*": "Mo to 3 Mo and 3 Si; Cl to 1 Mo (×2); O to 1 Mo and 1 Si (×2)", "Si*": "Si to 3 Mo and 1 Si", "MoO2Cl*": "Mo to 3 Mo and 2 Si; O to 1 Mo and 1 Si; O to 1 Si", "SiCl*": "Si to 2 Mo and 2 Si"}, "along_the_path": {"before": {"eV_against_the_top_on_the_structures_mesh": -0.8, "parting_Mo1–Cl3_Å": 2.53, "forming_Cl3–Si6_Å": 3.64, "bonded": "Mo to 3 Mo and 3 Si; Cl to 1 Mo (×2); O to 1 Mo and 1 Si (×2); Si to 3 Mo and 2 Si"}, "top": {"eV_against_the_top_on_the_structures_mesh": 0.0, "parting_Mo1–Cl3_Å": 3.6, "forming_Cl3–Si6_Å": 2.19, "bonded": "Mo to 3 Mo and 3 Si; Cl to 1 Mo; O to 1 Mo and 1 Si (×2); Si to 3 Mo and 2 Si"}, "after": {"eV_against_the_top_on_the_structures_mesh": -0.01, "parting_Mo1–Cl3_Å": 4.22, "forming_Cl3–Si6_Å": 2.13, "bonded": "Mo to 3 Mo and 3 Si; Cl to 1 Mo; O to 1 Mo and 1 Si (×2); Si to 3 Mo and 2 Si"}}, "at_the_top": {"bonds_to_the_slab_Å": {"Mo1–Si(s)": [2.4, 3.08, 3.11], "Mo1–Mo(s)": [2.66, 2.75, 2.83], "Cl2–Mo(s)": [2.77], "O4–Si(s)": [1.7], "O4–Mo(s)": [2.17], "O5–Si(s)": [1.68], "O5–Mo(s)": [2.23], "Si6–Si(s)": [2.38, 2.65], "Si6–Mo(s)": [2.56, 2.76, 3.09]}, "own_bonds_Å": {"Mo1–Cl2": 2.53, "Mo1–O4": 2.05, "Mo1–O5": 2.07, "Cl3–Si6": 2.19}, "bader_charge_e": -2.55, "bader_charges_e": {"Mo1": 0.95, "Cl2": -0.58, "Cl3": -0.71, "O4": -1.33, "O5": -1.34, "Si6": 0.46}, "work_function_eV": {"clean": 4.7, "with_it": 5.22}, "d_band_centre_of_the_bonded_atoms_when_clean_eV": -0.35, "largest_move_of_a_slab_atom_Å": 0.2, "wavenumbers_cm-1": "37i 88 97 104 126 133 167 177 203 248 266 282 336 377 438 475 575 636", "structure_Å": "Mo1 0.00 0.00 0.94; Cl2 2.33 0.15 1.93; Cl3 -2.36 2.16 2.59; O4 -1.97 -0.53 1.17; O5 0.13 -2.05 1.20; Si6 -3.84 2.55 1.02; Mo(s) -0.91 0.99 -1.55; Mo(s) 1.10 -0.45 -1.54; Mo(s) -1.34 -1.82 -0.46; Si(s) 1.12 1.91 0.02; Si(s) -2.97 0.25 0.03; Si(s) 1.17 -2.71 0.05; Mo(s) 3.48 0.79 -0.50; Mo(s) -4.95 3.76 -1.59; Mo(s) -2.91 2.39 -1.57; Mo(s) -5.32 1.10 -0.48; Si(s) -2.95 4.56 0.11"}}, "run_times": ["a search for a fragment's poses with the learned potential PET-MAD (77 atoms): 791 s on 16 vCPUs (AMD EPYC).", "a search for a step's saddles with the learned potential PET-MAD (78 atoms): 1,271 s on 16 vCPUs (AMD EPYC).", "rev-vdW-DF2 search for a saddle and its ends in our DFT code, with the learned potential PET-MAD choosing the steps, 2 runs (78 atoms): 442 to 793 s each on 16 vCPUs (AMD EPYC).", "rev-vdW-DF2 relaxation of a slab in our DFT code (72 atoms): 31 s on 16 vCPUs (AMD EPYC).", "rev-vdW-DF2 single point on a slab in our DFT code, with a search for lower electronic states, 3 runs (72 to 78 atoms): 19 to 354 s each on 16 vCPUs (AMD EPYC).", "r²SCAN+rVV10 single point on a slab in our DFT code, with a search for lower electronic states, 2 runs (72 to 78 atoms): 95 to 187 s each on 16 vCPUs (AMD EPYC).", "optB88-vdW single point on a slab in our DFT code, with a search for lower electronic states, 2 runs (72 to 78 atoms): 30 to 115 s each on 16 vCPUs (AMD EPYC, Intel Xeon).", "RPBE single point on a slab in our DFT code, with a search for lower electronic states, 2 runs (72 to 78 atoms): 39 to 51 s each on 16 vCPUs (AMD EPYC).", "searches for saddles and their ends with a learned potential, and not DFT (78 atoms): 21 s on one shared H100.", "rev-vdW-DF2 force constants of an adsorbate by finite differences in our DFT code (78 atoms): 686 s on 16 vCPUs (AMD EPYC)."]}